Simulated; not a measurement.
{"formula": "Y6CTe3S2", "space_group": "C2/m", "property": "optical response and colour of a metal", "method": {"name": "r²SCAN", "program": "dft", "known_error": "In our tests on 21 metals, its reflectance near 633 nm missed the measured one by 4 percentage points in the median, but by 19 to 28 in copper, TiN and AuAl₂, and in an earlier test by 38 in VN."}, "notes": ["The spectrum is that of independent particles, without local fields or spin–orbit coupling. The free electrons' damping isn't calculated, but taken as 0.1 eV. The transitions between bands are smeared by 0.1 eV, and their lifetimes, which would smooth peaks and dips, are left out.", "A reflectance is a flat surface's at normal incidence, and the colour is that of its mirror reflection in daylight. They and ε are means over polarisations. The film is free-standing and has that mean ε, and the sunlight is AM1.5G. The sphere is far smaller than the wavelength, and a value for a range is a mean over photon energy. The dip is the lowest clear local minimum from 390 to 750 nm, and its place is only rough.", "The lowest plasmon is taken as the first energy at which ε₁ rises through zero with an ε₂ under 2, or under 5 if that zero is sharp. The strongest peak of energy loss can lie far higher. Over 8 eV ε₁ often grazes zero, so the plasmon can be many eV wide, and another zero could have counted. Its energy hasn't been tested against measurement."], "structure": {"cell": {"a": 6.96, "b": 12.046, "c": 7.311, "beta": 108.45}, "sites": [["Y", "4i", 0.2382, 0, 0.7974], ["Y", "8j", 0.2191, 0.1535, 0.1973], ["C", "2a", 0, 0, 0], ["Te", "2d", 0, 0.5, 0.5], ["Te", "4h", 0, 0.1734, 0.5], ["S", "4g", 0, 0.3344, 0]], "relaxed_in": "r²SCAN", "starting_structure": "a calculated one from the Alexandria database"}, "values": {"unscreened_plasma_energy_of_free_electrons_eV": 3.26, "least_unscreened_plasma_energy_over_polarisations_eV": 2.18, "polarisation_of_plasmon_and_onset": "in the direction in which the crystal conducts best", "lowest_plasmon_eV": 16.45, "interband_onset_eV": null, "reflectance_percent": {"450 nm": 25, "550 nm": 31, "633 nm": 28, "650 nm": 27}, "permittivity_at_633_nm": {"ε1": 7.2, "ε2": 7.7}, "dip_in_reflectance": {"wavelength_nm": 420, "reflectance_percent": 24}, "interband_ε2": {"0.5 eV": 7.4, "0.75 eV": 20, "1 eV": 13, "1.25 eV": 6.5, "1.5 eV": 4.5, "2 eV": 8.2, "3 eV": 5.1, "5 eV": 8.7}, "colour_CIELAB": {"L*": 62, "a*": -5, "b*": 7, "C*": 8}, "sunlight_absorbed_by_an_opaque_piece_percent": 60, "daylight_through_a_10_nm_film_percent": 46, "width_of_hyperbolic_range_eV": 0.18, "absorption_of_a_small_sphere_in_water_um2_per_um3": {"400 to 700 nm": 16, "700 to 1350 nm": 13}, "mean_interband_ε2_from_800_to_2500_nm": 11}, "ground_state": {"method": "r²SCAN", "program": "dft", "energy_above_hull_meV_per_atom": 16, "magnetic_order": "none"}, "notes_on_the_results": {"notes": ["The free electrons' plasma energy is 3.26 eV (3.7 along a, 3.7 along b and 2.2 perpendicular to the ab plane). The plasmon is given for light polarised in the direction in which the crystal conducts best. That polarisation's ε₁ first rises through zero at 1.73 eV, but with an ε₂ of 3.6 that is too damped to count as a plasmon. With such a loss a zero counts only if its width is under a fifth of its energy, and this one's width is 0.47 eV. The lowest zero that is sharp, or has little loss, is the plasmon at 16.45 eV.", "Up to 8 eV, the mean ε₂ of the transitions between bands has local peaks of 20 at 0.8 eV, 8.6 at 2.1 eV and 8.7 at 5.5 eV. For light polarised in the direction in which the crystal conducts best, the ε₂ of the transitions between bands is already over 1 at 0.3 eV, the lowest energy that is looked at, so no onset is given. A clear window, in which it stays under 1 just above the plasmon, is looked for only where the plasmon lies under 5 eV.", "At 633 nm, by axis, ε is 3.2 + 3.8i at 4° from a, 3.6 + 4.2i along b and 15 + 15i nearly perpendicular to the ab plane. Depending on the polarisation, the reflectance runs from 19 to 44%, a contrast of 25 points.", "Between 0.5 and 5 eV, a small sphere of it in water absorbs with its most prominent peak at 1.56 eV, where its cross-section for each volume is 25 μm² per μm³ and ε is −2.2 + 4.2i for the polarisation that absorbs most. By 5 eV that cross-section has risen further, to 35. The sphere's plasmon needs ε₁ near −3.5 and a small ε₂.", "From 1.19 eV to 1.37 eV the crystal is hyperbolic: ε₁ is negative for one polarisation and positive for another, and in both larger in size than ε₂. The loss matters least at 1.28 eV, where ε is −9.0 + 8.6i along a and 13 + 3.1i perpendicular to the ab plane. Its lower end is set by the negative ε₁, and just beyond it ε is −11 + 11i along b. Its upper end is set by the negative ε₁, and just beyond it ε is −6.4 + 6.5i along a."]}, "run_times": {"this_property": ["r²SCAN single point with independent-particle optics (12 atoms, 216 k-points, 108-point k-mesh for the optics, 177 bands, k·p interpolation between the k-points): 55 s on 16 vCPUs (AMD EPYC)."]}}